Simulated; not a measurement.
{"film": "amorphous Ga–Sn oxide (Ga:Sn = 1:1)", "defect": "one added H", "series": "Added H atoms in amorphous Ga–Sn oxide (Ga:Sn = 1:1), from site to site", "method": "Plane-wave PAW DFT in our DFT code, at the one k-point (¼, ¼, ¼) and at the film's own fixed lattice. r²SCAN found the structures, with the middle of a smooth cutoff at 330 eV in the searches and then at 540 eV. HSE06, DD-PBE0 and HISS are single points at those structures, at 510 eV. DD-PBE0 has 1/ε∞ = 0.279 of exact exchange, by the film's calculated ε∞, and HISS is a double range-separated hybrid. An even number of electrons was relaxed without spin, and then tested for a lower magnetic state in r²SCAN, but in the hybrids only at saddles with a narrow gap. \"HSE06, relaxed\" is no single point, but has each structure converged again in HSE06. At each charge DFT relaxed starting structures about the site, and for a full shell that stayed there a learned potential proposed more. The lowest form at the site was taken, which needn't be the lowest in the cell. Where hops were searched, it then settled, step by step, into any lower minimum that it reaches with its electrons kept, either over less than 0.2 eV or, if that minimum is no hop away, by a way no higher than its lowest hop. Values are for the settled form unless they say otherwise. H was searched throughout one sphere, of radius 3.5 Å about an O, so its forms lie at different places. At +1 it's a hydroxyl. At −1 it was searched as H⁻ on metal, and separately as a hydroxyl beside two electrons that metals trap within 4.2 Å of the H, and a level takes the lower of those in each method unless it says otherwise. That second search mostly began by drawing two metals together as the O between them made way, or by making room for a lone pair on any Sn, Sb or Ge. It had no learned potential, hops or settling, so how fast its form arises is unknown, and charge 0 wasn't started from it. A formation energy has the Fermi level at the conduction edge, counts O from ½O₂ and H from ½H₂ at rest, and has Kumagai and Oba's correction for a charge's images. A level (q/q′) is the Fermi level at which those charges tie. Levels are counted from the same method's conduction edge in the perfect cell, with its atoms at rest, so a negative one is in the gap and a positive one in the band. That edge is at Γ, from a 2×2×2 mesh. Electrons that spread over more than a quarter of the atoms are the band's, and give no value. Atoms' shares and charges, lengths and harmonic wavenumbers are r²SCAN's. A free energy adds the ideal gas and three modes for each atom that comes or goes, and no other change in the film's vibrations or edges. To see whether the glass itself had relaxed, each full shell's form was undone, with any missing O put back in the best of up to 25 holes. A form one hop away wasn't, and may include such a gain. It's the end of one of the lowest few hops, and others may end lower. A metal counts as bonded to O and to H within 2.35 and 2.2 Å for Ga and 2.6 and 2.35 Å for Sn. A bond to O is broken or made if it passes that by 0.15 Å on both sides. Coordinates are in Å from the O, the vacant site, the H or the middle of two H.", "film's_making": "The film is modelled by 6 cubic and periodic cells of 154 atoms, with no surface and no hydrogen of their own. They're fully oxidised (Ga at +3, Sn at +4), so no cation dopes them, and they have no carriers. A learned potential cooled each from a melt, at 30 K/ps from 1,900 to 700 K, at no pressure. Its cations began mixed at random, and cells so small can't show whether they would separate. r²SCAN relaxed the cells to zero pressure, though a cube keeps a shear stress, mostly of 1 to 2 GPa, and aged them: it put a vacancy (neutral, and +2) or a proton at each O, or a hydride beside each metal atom, relaxed, undid that and relaxed again, and kept forms that were over 0.04 eV lower with no O–O or metal–metal bond. A wider search can still find lower ones. A sputtered or ALD film isn't made so, and its structure may differ.", "known_errors": "A random sample of defects was repeated, across some tens of amorphous oxides of In or Sn with various other cations. At the same structures, 34 r²SCAN levels differed in VASP by 0.03 eV, and 70 formation energies by 0.05 (root mean squares; 2 and 4% of the gap). From each method's conduction edge, 136 levels lay on average 0.53 eV higher in r²SCAN than in the RPA with G₀W₀'s edge, and 0.38 higher in HSE06 (20 and 14% of G₀W₀'s gap). DD-PBE0's and HISS's differed from the RPA's by 2 and 4% of it (root mean squares), though their gaps are 19 and 23% wider. None of those was a one-electron level, or that of a hydroxyl's own search. At 16 sites in ten oxides with other cations than In, Ga and Zn, about 50% more starts were added to r²SCAN's search for a hydroxyl at −1. Fourteen kept their energy within 0.05 eV. One came out 0.09 eV higher, and one 0.74 lower, which lowers its level by about a third of r²SCAN's gap. The following tests are of the same methods in amorphous In–Ga–Zn oxides. At 34 sites r²SCAN's search was repeated with twice the effort and another seed. Of their 60 forms, 49 kept their energy within 0.05 eV. Seven came out lower, by up to 0.4 eV (about 30% of r²SCAN's gap), and four higher, by up to 0.75. Forms in five compositions were relaxed again in cells eight times as large, in r²SCAN at the lower cutoff and with no new search. Some bare vacancies then gave their electrons to the band, and fell by 0.4 to 1.5 eV (30% of r²SCAN's gap or more), so the small cell can hold forms that a film wouldn't. They were all three neutral ones whose filled level lay within 0.3 eV of the conduction edge, three of 13 from there to 0.7, and seven of nine at +1 within 0.6, but none of 13 deeper forms. With electrons kept at the defect, 39 levels moved by 0.05 eV (root mean square; 4% of that gap), and 81 formation energies by 0.06, but 20 others, in which more than five atoms move over 0.5 Å, by 0.18 (15%). Those tests were made before the hydroxyl was searched at −1. With about twice the starts its energy stayed within 0.05 eV at 17 of 24 sites, fell at six, by up to 0.3 eV (about 25% of r²SCAN's gap), and rose at one, by 0.4. A site then also starts from the whole cell's other minima, which lowered about one in eight, by a median of 0.3 eV and up to 1.2. Others may be missed by as much. In cells eight times as large, 20 forms with two electrons trapped beside one H were relaxed again too. Five of the nine whose filled level lay over r²SCAN's conduction edge or within 0.3 eV of it gave them to the band, but none of 11 deeper ones. With their electrons kept, their levels moved by 0.05 eV (root mean square; 3% of r²SCAN's gap). With the hydroxyl, 13 r²SCAN levels differed in VASP by 0.02 eV (2% of the gap), and 11 lay on average 0.57 eV over the RPA's, HSE06's 0.36 over, DD-PBE0's 0.04 under and HISS's 0.06 over (19, 12, 1 and 2% of G₀W₀'s gap). The correction for images puts its whole charge at the H, which by a model of two point charges lowers its level by about 0.02 eV.", "lab_check": "Nothing that this method gives for defects in this film has been checked against measurements. Against six measured amorphous oxides with Sn or Mg, HSE06's gaps were on average 31% too narrow, and HISS's and DD-PBE0's 12 and 15% off (root mean squares). What follows is of the same method in oxides of In, Ga and Zn alone. We found no measured thermodynamic level or formation energy of this defect in an amorphous film, so those and their trends with composition are unchecked. r²SCAN and HSE06 make H a shallow donor in crystalline ZnO, In₂O₃ and β-Ga₂O₃, as H or muonium is observed to be, while DD-PBE0 and HISS put its (+1/−1) level 0.3 eV under β-Ga₂O₃'s conduction edge. In dense amorphous InGaZnO₄ each method makes the lowest H⁺ stabler than the lowest H⁻ up to the conduction edge, in all eight cells, and in HSE06 no neutral atom was stable at any of 58 sites, as measured carriers and muons imply. A hydroxyl beside two trapped electrons, which was searched after that check, is stabler than the cell's lowest H⁺ at the edge in one of them in DD-PBE0 and HISS, and in none in r²SCAN or HSE06. With no bar set, H⁻'s filled level there (at the 50 or so sites where it stood out from the valence band) was on average 27% shallower in HSE06 than a measured state that grows with H but may be OH's, and 3 to 6% deeper in HISS and DD-PBE0. Five of hydrogen's harmonic wavenumbers in crystalline ZnO and In₂O₃ were 5.3% from measured ones in r²SCAN (root mean square, with the stretches' anharmonicity taken out), which just misses our bar of 5%. HSE06's gap of amorphous InGaZnO₄ is 21% under measured ones, and DD-PBE0's and HISS's are 8 to 9% over.", "cell": {"atoms": "Ga28 Sn28 O98", "side_Å": 12.33, "film's_density_g/cm³": 5.95}, "site": "cell 4, site 136, an O that was chosen at random, apart from its cell's others", "cell's_gap_eV": {"r²SCAN": 1.5, "HSE06": 2.56, "DD-PBE0": 3.56, "HISS": 3.58, "HSE06, relaxed": 2.64}, "calculated_static_permittivity_in_the_correction": 12.2, "charges": [{"charge": "+1", "starting_structures": "66, of which 13 went to another place or bonding", "hydrogen_is": "a hydroxyl", "hydrogen": [{"nearest_O_Å": 0.986, "next_O_Å": 1.79, "between_those_O_Å": 2.77, "nearest_O's_metals": "Ga at 1.98 Å (5 O), Sn at 2.12 Å (6 O)", "Bader_charge_e": 0.61}], "from_the_chosen_site_Å": 3.02, "film's_change": {"furthest_move": "O by 0.81 Å", "move_over_0.5_Å": "1 O and 1 Ga", "bonds_broken": "2 Ga–O", "bonds_made": "1 Ga–O"}, "atoms_within_3.5_Å_xyz": "H 0.00 0.00 0.00; O -0.95 0.23 -0.12; O 1.72 -0.49 -0.02; O 1.03 1.39 -1.76; Ga -1.96 0.40 1.57; Sn -1.01 1.42 -1.88; Sn 1.17 -2.09 0.98; O -0.48 -2.57 -0.23; O 0.87 -0.52 2.42; O 0.52 2.34 1.31; Sn 2.11 -0.50 -1.96; Ga 1.36 2.58 -0.40; O -1.98 -1.57 1.72; O 0.62 -1.86 -2.57; O -2.22 2.24 1.02; Sn 1.99 1.44 2.38; O 2.93 1.76 0.47", "H's_wavenumbers_cm⁻¹": [3290, 1244, 761], "formation_energy_eV": {"r²SCAN": -1.28, "HSE06": -1.24, "DD-PBE0": -0.86, "HISS": -1.08, "HSE06, relaxed": -1.11}, "of_which_the_images'_correction_in_r²SCAN_eV": 0.1, "to_add_for_a_free_energy_eV": {"for its H, against 0.05 bar of H₂": {"100 °C": 0.45}}}, {"charge": "0", "searched_without": "any start from the hydroxyl beside trapped electrons, which with one electron may be a form too, and the lowest", "starting_structures": "2, of which 2 gave electrons to the conduction band", "no_form": "r²SCAN found none here, and the hybrids weren't tried."}, {"charge": "−1", "searched_as": "H⁻ on metal", "starting_structures": "45, of which 11 went to another place or bonding, 14 gave electrons to the conduction band and 1 trapped their charge elsewhere in the film", "hydrogen_is": "H on metal", "hydrogen": [{"nearest_O_Å": 2.224, "its_metals": "Ga at 1.59 Å (4 O), Ga at 1.65 Å (4 O)", "Bader_charge_e": -0.44}], "from_the_chosen_site_Å": 2.72, "film's_change": {"furthest_move": "O by 1.38 Å", "move_over_0.5_Å": "2 O and 1 Ga", "bonds_broken": "2 Ga–O", "bonds_made": "1 Ga–O and 1 Sn–O"}, "atoms_within_3.5_Å_xyz": "H 0.00 0.00 0.00; Ga -0.82 0.43 -1.30; Ga 1.44 -0.50 0.63; O 0.81 0.75 1.93; O -1.94 -1.13 -0.42; O 0.78 -2.33 0.30; O 0.03 2.12 -1.31; O 2.31 0.09 -1.00; O -0.03 -0.92 -2.46; O -1.73 1.97 0.53; Ga -1.09 -2.53 0.37; O -2.63 0.74 -1.95; Ga 1.53 2.45 1.77", "H's_wavenumbers_cm⁻¹": [2133, 930, 814], "highest_filled_Kohn–Sham_level_with_over_8%_on_H,_where_near_or_over_the_valence_edge_eV": {"r²SCAN": -1.09, "HSE06": -1.97, "DD-PBE0": -2.92, "HISS": -2.8, "HSE06, relaxed": -2.08}, "formation_energy_eV": {"r²SCAN": 1.8, "HSE06": 1.7, "DD-PBE0": 1.29, "HISS": 1.35, "HSE06, relaxed": 1.67}, "of_which_the_images'_correction_in_r²SCAN_eV": 0.09, "to_add_for_a_free_energy_eV": {"for its H, against 0.05 bar of H₂": {"100 °C": 0.36}}}, {"charge": "−1", "searched_as": "a hydroxyl beside two trapped electrons", "starting_structures": "128, of which 17 went to another place or bonding, 46 gave electrons to the conduction band and 11 trapped their charge elsewhere in the film", "hydrogen_is": "a hydroxyl", "hydrogen": [{"nearest_O_Å": 1.011, "next_O_Å": 1.65, "between_those_O_Å": 2.63, "nearest_O's_metals": "Sn at 2.14 Å (6 O), Sn at 2.22 Å (6 O)", "Bader_charge_e": 0.61}], "trapped_electrons": {"of_the_highest_filled_level": "Sn with 4 O has 32% (and gains 0.92 e)"}, "from_the_chosen_site_Å": 2.8, "film's_change": {"furthest_move": "Ga by 0.84 Å", "move_over_0.5_Å": "1 Ga and 3 O", "bonds_broken": "2 Ga–O and 1 Sn–O", "bonds_made": "1 Ga–O"}, "atoms_within_3.5_Å_xyz": "H 0.00 0.00 0.00; O 0.60 -0.33 0.74; O -1.26 0.08 -1.07; Ga -2.30 0.38 0.48; O 0.27 2.35 0.26; Sn 1.07 -2.17 -0.26; Sn 1.79 1.47 1.28; O 2.21 -0.86 -1.21; O -2.27 -1.64 0.70; O -0.64 -2.61 -1.37; O -1.91 0.55 2.31; O 0.80 1.21 -2.74; Ga 1.06 2.54 -1.48; O 2.67 1.70 -0.68; Sn -1.25 1.15 -2.78; Sn -0.20 -0.71 3.30; O -2.54 2.24 -0.13", "H's_wavenumbers_cm⁻¹": [2844, 1230, 1033], "trapped_electrons'_Kohn–Sham_level_eV": {"r²SCAN": 0.09, "HSE06": -0.44, "DD-PBE0": -1.29, "HISS": -0.89, "HSE06, relaxed": -0.68}, "formation_energy_eV": {"r²SCAN": 0.51, "HSE06": 0.07, "DD-PBE0": -0.38, "HISS": -0.46, "HSE06, relaxed": 0.01}, "of_which_the_images'_correction_in_r²SCAN_eV": 0.13, "to_add_for_a_free_energy_eV": {"for its H, against 0.05 bar of H₂": {"100 °C": 0.43}}, "relaxed_at_+1,_in_r²SCAN_at_the_lower_cutoff": {"over_the_form_given_at_+1_eV": 0.9, "film's_furthest_atom_from_its_first_place_Å": 0.86}}], "level_(+1/−1)_from_the_conduction_edge_eV": {"r²SCAN": 0.9, "HSE06": 0.65, "DD-PBE0": 0.24, "HISS": 0.31, "HSE06, relaxed": 0.56}, "that_level_with_each_form_at_−1_eV": {"searched as H⁻ on metal": {"r²SCAN": 1.54, "HSE06": 1.47, "DD-PBE0": 1.08, "HISS": 1.21, "HSE06, relaxed": 1.39}, "searched as a hydroxyl beside two trapped electrons": {"r²SCAN": 0.9, "HSE06": 0.65, "DD-PBE0": 0.24, "HISS": 0.31, "HSE06, relaxed": 0.56}}, "stable_charge_at_the_conduction_edge,_before_any_hop": {"r²SCAN": "+1", "HSE06": "+1", "DD-PBE0": "+1", "HISS": "+1", "HSE06, relaxed": "+1"}, "those_methods_agree_on_it": true, "notes": ["In the first form at −1, a start whose charge was trapped further off, and so doesn't count as this defect's, lay 1.1 eV lower in the search.", "In the first form at −1, the film doesn't go back once the defect is undone, but in r²SCAN stays 0.11 eV over where it began.", "In the second form at −1, in r²SCAN, the highest filled level lies over the conduction edge or within 0.3 eV of it, so in a larger cell the band may take its electrons."], "note_on_the_runs": "A run of rough relaxations has up to four, with the time of all and the steps of the longest.", "run_times": ["rough r²SCAN relaxations of a search, in our DFT code, 70 runs (154 to 155 atoms): 63 to 1,482 s each on 4 vCPUs (AMD EPYC, Intel Xeon).", "relaxations with a learned potential, and not DFT, 2 runs (155 atoms): 3 to 4 s each on one shared H100.", "r²SCAN relaxation and single point, in our DFT code, 7 runs (154 to 155 atoms): 137 to 474 s each on 8 vCPUs (AMD EPYC, Intel Xeon).", "single points in HSE06, DD-PBE0, HISS, with the search for lower states, in our DFT code, 4 runs (154 to 155 atoms): 551 to 1,761 s each on 16 vCPUs (AMD EPYC, Intel Xeon).", "HSE06 relaxation and single point, in our DFT code, 4 runs (154 to 155 atoms): 481 to 1,182 s each on 16 vCPUs (AMD EPYC, Intel Xeon).", "r²SCAN force constants by finite differences, in our DFT code, 3 runs (155 atoms): 380 to 479 s each on 8 vCPUs (AMD EPYC, Intel Xeon).", "the molecule H₂ in each method, in our DFT code (2 atoms): 52 s on one H200.", "single points in r²SCAN, HSE06, DD-PBE0, HISS, with the search for lower states, in our DFT code (154 atoms): 2,150 s on 32 vCPUs (AMD EPYC).", "single points in HSE06, with the search for lower states, in our DFT code (154 atoms): 37 s on one H100."]}